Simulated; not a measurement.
{"formula": "Au2PdSn", "space_group": "I-4m2", "property": "Bader charges", "method": {"name": "r²SCAN, with Bader's analysis of the density", "program": "our DFT code", "known_error": "In our tests on over 100 crystals, our DFT code's and VASP's mean charges of an element differed by 0.01 e in the median, and by about 0.3 e at most, in perchlorates, where our DFT code's match a calculation with all the electrons."}, "notes": ["A Bader charge is not an oxidation state: in a salt it's usually smaller, and in an alloy it also counts how the atoms share the space.", "Our own script averages the atoms' charges, and gives any maximum of the density on a bond between two like atoms of a non-metal or metalloid to those atoms.", "Electrons between the atoms, as in an electride, count as an atom's unless the density has a maximum there.", "The values leave out spin–orbit coupling."], "caution": "The crystal's structure or ground state is in some doubt; see the notes after the results.", "values": {"mean_charges_e": {"Au": -0.35, "Pd": -0.15, "Sn": 0.86}, "mean_basin_volumes_Å3": {"Au": 19.1, "Pd": 16.6, "Sn": 16.5}}, "structure": {"cell": {"a": 4.119, "c": 8.41}, "sites": [["Au", "2a", 0, 0, 0], ["Au", "2c", 0, 0.5, 0.25], ["Pd", "2b", 0, 0, 0.5], ["Sn", "2d", 0, 0.5, 0.75]], "relaxed_in": "r²SCAN", "starting_structure": "a calculated one from the Alexandria database"}, "ground_state": {"method": "r²SCAN", "program": "our DFT code", "energy_above_hull_meV_per_atom": 85, "magnetic_order": "none"}, "notes_on_the_results": {"notes": ["The remaining notes are on the crystal's structure and ground state.", "The crystal's relaxation moved far from the starting structure."]}, "run_times": {"this_property": ["Our DFT code, r²SCAN single point with Bader charges (4 atoms, 3,200 k-points): 35 s on 4 vCPUs (Intel Xeon)."]}}